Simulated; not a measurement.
{"formula": "Ti2O", "space_group": "Cmcm", "property": "optical response and colour of a metal", "method": {"name": "r²SCAN", "program": "dft", "known_error": "In our tests on 21 metals, its reflectance near 633 nm missed the measured one by 4 percentage points in the median, but by 19 to 28 in copper, TiN and AuAl₂, and in an earlier test by 38 in VN."}, "notes": ["The spectrum is that of independent particles, without local fields or spin–orbit coupling. The free electrons' damping isn't calculated, but taken as 0.1 eV. The transitions between bands are smeared by 0.1 eV, and their lifetimes, which would smooth peaks and dips, are left out.", "A reflectance is a flat surface's at normal incidence, and the colour is that of its mirror reflection in daylight. They and ε are means over polarisations. The film is free-standing and has that mean ε, and the sunlight is AM1.5G. The sphere is far smaller than the wavelength, and a value for a range is a mean over photon energy. The dip is the lowest clear local minimum from 390 to 750 nm, and its place is only rough.", "The lowest plasmon is taken as the first energy at which ε₁ rises through zero with an ε₂ under 2, or under 5 if that zero is sharp. The strongest peak of energy loss can lie far higher. Over 8 eV ε₁ often grazes zero, so the plasmon can be many eV wide, and another zero could have counted. Its energy hasn't been tested against measurement."], "caution": "The crystal's structure or ground state is in some doubt; see the notes after the results.", "structure": {"cell": {"a": 2.878, "b": 11.241, "c": 4.443}, "sites": [["Ti", "4c", 0, 0.0551, 0.25], ["Ti", "4c", 0, 0.3274, 0.25], ["O", "4c", 0, 0.6881, 0.25]], "relaxed_in": "r²SCAN", "starting_structure": "a calculated one from the Open Quantum Materials Database"}, "values": {"unscreened_plasma_energy_of_free_electrons_eV": 3.11, "least_unscreened_plasma_energy_over_polarisations_eV": 2.12, "polarisation_of_plasmon_and_onset": "along a", "lowest_plasmon_eV": 15.22, "interband_onset_eV": null, "reflectance_percent": {"450 nm": 53, "550 nm": 53, "633 nm": 55, "650 nm": 55}, "permittivity_at_633_nm": {"ε1": -0.45, "ε2": 21}, "dip_in_reflectance": {"wavelength_nm": 400, "reflectance_percent": 50}, "interband_ε2": {"0.5 eV": 43, "0.75 eV": 30, "1 eV": 29, "1.25 eV": 41, "1.5 eV": 28, "2 eV": 20, "3 eV": 15, "5 eV": 6.5}, "plasmonic_quality_−ε1/ε2_at_633_nm": 0.02, "colour_CIELAB": {"L*": 78, "a*": 1, "b*": 0, "C*": 1}, "sunlight_absorbed_by_an_opaque_piece_percent": 43, "daylight_through_a_10_nm_film_percent": 23, "width_of_hyperbolic_range_eV": 0.0, "absorption_of_a_small_sphere_in_water_um2_per_um3": {"400 to 700 nm": 15, "700 to 1350 nm": 4.6}, "mean_interband_ε2_from_800_to_2500_nm": 33}, "ground_state": {"method": "r²SCAN", "program": "dft", "energy_above_hull_meV_per_atom": 49, "magnetic_order": "none"}, "notes_on_the_results": {"notes": ["The free electrons' plasma energy is 3.11 eV (3.6 along a, 3.4 along b and 2.1 along c). The plasmon is given for light polarised along a, where the crystal conducts best. That polarisation's ε₁ first rises through zero at 1.04 eV, but with an ε₂ of 30 that is too damped to count as a plasmon. The lowest zero that is sharp, or has little loss, is the plasmon at 15.22 eV. By axis, the lowest plasmons are: none under 8 eV (a zero at 1.04 eV is too damped) along a, 6.60 eV (a zero at 0.88 eV is too damped) along b and 6.91 eV (a zero at 0.23 eV is too damped) along c.", "Up to 8 eV, the mean ε₂ of the transitions between bands has a local peak of 41 at 1.2 eV. For light polarised along a, the ε₂ of the transitions between bands is already over 1 at 0.3 eV, the lowest energy that is looked at, so no onset is given. A clear window, in which it stays under 1 just above the plasmon, is looked for only where the plasmon lies under 5 eV.", "At 633 nm, by axis, ε is 0.46 + 22i along a, −3.6 + 21i along b and 1.8 + 19i along c. Depending on the polarisation, it reflects 55% along a, 58% along b and 51% along c, a contrast of 7 points.", "The absorption of a small sphere of it in water has no strong, clear peak between 0.5 and 5 eV, but rises to 75 μm² per μm³ by 5 eV. The sphere's plasmon needs ε₁ near −3.5 and a small ε₂.", "From 1.31 eV to 2.88 eV, ε₁ is negative for one polarisation and positive for another, and that is the widest of several such stretches. But to count as hyperbolic it has to be larger in size than ε₂ in both, and no such range is 0.05 eV wide. Within that stretch it comes nearest at 2.60 eV, where ε is −0.21 + 16i along a, −6.1 + 14i along b and 5.8 + 21i along c.", "The remaining notes are on the crystal's structure and ground state.", "The crystal lies 49 meV per atom above another structure of this formula, one built by analogy with a form of Ti₆O₂N, in space group Pnnm.", "Another structure of this formula, one from the Materials Project in space group P-3m1, lies 42 meV per atom below the crystal."]}, "run_times": {"this_property": ["r²SCAN single point with independent-particle optics (6 atoms, 864 k-points, 44 empty bands): 20 min on 4 vCPUs (AMD EPYC)."]}}